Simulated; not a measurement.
{"formula": "Na4MnSn3S8", "space_group": "R-3m", "property": "relaxed structure and formation energy", "method": {"name": "r²SCAN", "program": "dft", "known_error": "On magnetic metals in our tests, it missed measured formation enthalpies by 0.08 eV per atom and volumes by 2% on average. Its competing phases and elements may have used any of our builds. Put on one zero, their energies agreed within 0.13 meV per atom in nine of ten, but about one magnetic run in fifty ended in another state."}, "notes": ["A learned potential took the relaxation's first steps, and DFT finished it. No distortion of lower symmetry was looked for, except any that an order of spins or orbitals brings, so the crystal may be unstable against one.", "The values with spin–orbit coupling rest on a further run, with no atom moved and the spins started along c. All the others leave it out.", "The hull is built from a list of measured and predicted phases of these elements, in the same method. Most of those were relaxed by a learned potential and then loosely by DFT, which in a few left the potential's cell as it was.", "In our tests the cohesive energies of 22 transition metals missed by 0.4 eV per atom on average, and a compound carries its elements' errors in proportion.", "The states at the Fermi level are averaged over about 0.1 eV.", "A label such as Na1 counts that element's sites, in the structure's order.", "Our list of phases has no other structure of this formula, so none was compared.", "Without a U, r²SCAN can turn an insulating sulfide or selenide with moments into a metal, as r²SCAN did GaV₄S₈ in our tests, though most such metals had no gap in HSE06 either.", "r²SCAN can give a metal moments that are too large, or that the real one lacks, and can choose the wrong order."], "caution": "Some of these results are doubtful; see the notes after them.", "structure": {"cell": {"a": 7.638, "c": 19.994}, "sites": [["Na", "3a", 0, 0, 0], ["Na", "9e", 0.5, 0, 0], ["Mn", "3b", 0, 0, 0.5], ["Sn", "9d", 0.5, 0, 0.5], ["S", "6c", 0, 0, 0.2435], ["S", "18h", 0.1642, 0.8358, 0.5726]], "relaxed_in": "r²SCAN", "before_relaxation": {"source": "a calculated one from the Alexandria database", "space_group": "R-3m", "cell": {"a": 7.687, "c": 20.183}, "sites": [["Na", "3a", 0, 0, 0], ["Na", "9e", 0.5, 0, 0], ["Mn", "3b", 0, 0, 0.5], ["Sn", "9d", 0.5, 0, 0.5], ["S", "6c", 0, 0, 0.2435], ["S", "18h", 0.1629, 0.8371, 0.572]]}}, "values": {"formation_energy_eV_per_atom": -0.926, "energy_above_hull_meV_per_atom": 50, "cohesive_energy_eV_per_atom": 3.49, "band_gap_eV": 0.0, "states_at_fermi_level_per_eV_per_atom": 0.28, "unenhanced_sommerfeld_coefficient_mJ_per_K2_per_mol_of_atoms": 0.66, "density_g_per_cm3": 3.75, "volume_Å3_per_atom": 21.04, "magnetic_order": "antiferromagnetic", "kind_of_order_is_decided_in_this_method": false, "net_moment_μB_per_formula_unit": 0.0, "formation_energy_with_spin_orbit_eV_per_atom": -0.922, "band_gap_with_spin_orbit_eV": 0.0, "states_at_fermi_level_with_spin_orbit_per_eV_per_atom": 0.28, "dimensions_of_bonding": 3, "is_polar": false, "nearest_neighbours_Å": {"Mn–S": 2.61, "Sn–S": 2.65, "Na–S": 2.84}, "neighbours": {"Na1": "6 S at 2.92 Å [NaS₆ octahedron, angles 83 to 97°]", "Na2": "6 S (2 at 2.84 and 4 at 2.89 Å) [NaS₆ octahedron, angles 81 to 99°]", "Mn": "6 S at 2.61 Å [MnS₆ octahedron]", "Sn": "6 S (4 at 2.65 and 2 at 2.69 Å) [SnS₆ octahedron, angles 86 to 94°]", "S1": "3 Sn at 2.69 Å and 3 Na at 2.84 Å", "S2": "1 Mn at 2.61 Å, 2 Sn at 2.65 Å and 3 Na (2 at 2.89 and 1 at 2.92 Å)"}, "shortest_distances_of_other_pairs_Å": {"Na–Na": 3.82, "Mn–Sn": 3.82, "Sn–Sn": 3.82, "Na–Mn": 4.0, "Na–Sn": 4.0}, "lowest_mixture_of_other_formulas": [{"formula": "Na2SnS3", "space_group": "C2/c", "share_of_atoms": 0.75, "formation_energy_eV_per_atom": -1.033, "structure_is_by_analogy": true}, {"formula": "MnS", "space_group": "F-43m", "share_of_atoms": 0.125, "formation_energy_eV_per_atom": -1.12, "structure_is_from": "the Materials Project"}, {"formula": "SnS", "space_group": "Pnma", "share_of_atoms": 0.125, "formation_energy_eV_per_atom": -0.488, "structure_is_from": "the Materials Project"}], "energy_above_that_mixture_meV_per_atom": 50}, "notes_on_the_results": {"notes": ["Through its 6 S, Na1 shares edges with 6 Na and 6 Sn, and corners with 6 Mn. Through its 6 S, Na2 shares edges with 6 Na, 2 Mn and 4 Sn, and corners with 6 Sn. Through its 6 S, Mn shares edges with 6 Na and 6 Sn, and corners with 6 Na. Through its 6 S, Sn shares edges with 6 Na, 2 Mn and 4 Sn, and corners with 6 Na.", "The formation energy is relative to bcc Na, antiferromagnetic δ-Mn (lower in r²SCAN than its usual form), grey Sn and orthorhombic S₈.", "The MnS in the mixture lies 45 meV per atom below its usual form, which is in space group Fm-3m (COD 9008675).", "The magnetic order is undecided, since the lowest states are too close to rank with confidence."]}, "run_times": {"relaxation_and_ground_state": ["The learned potential PET-OMat, first guess at the structure, which DFT may not use (16 atoms): 6 s on 4 vCPUs (AMD EPYC).", "r²SCAN single point, 2 runs (16 atoms, spin-polarised): 18 s (3×3×3 k-mesh) and 21 s (4×4×4 k-mesh, light settings) on 4 vCPUs (Intel Xeon).", "r²SCAN single point, 14 runs (spin-polarised): from 8 s (16 atoms, 5×5×5 k-mesh, light settings) to 73 s (32 atoms, 392 k-points) on 16 vCPUs (Intel Xeon), summing to 6.4 min.", "r²SCAN relaxation (16 atoms, 5×5×5 k-mesh, spin-polarised, 5 steps): 25 s on 16 vCPUs (Intel Xeon).", "r²SCAN single point with band energies (32 atoms, 392 k-points, bands at 48 k-points, spin-polarised): 1.8 min on 16 vCPUs (Intel Xeon).", "r²SCAN single point with density of states (32 atoms, 32 k-points, 256-point k-mesh for the density of states, spin-polarised): 38 s on 16 vCPUs (Intel Xeon).", "r²SCAN+SOC single point with density of states (32 atoms, 32 k-points, 256-point k-mesh for the density of states): 2.9 min on 16 vCPUs (Intel Xeon).", "Together these used 3.3 vCPU-hours."]}}